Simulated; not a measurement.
{"formula": "Sr3Au3Sn8", "space_group": "C2/m", "property": "Bader charges", "method": {"name": "r²SCAN, with Bader's analysis of the density", "program": "our DFT code", "known_error": "In our tests on over 100 crystals, our DFT code's and VASP's mean charges of an element differed by 0.01 e in the median, and by about 0.3 e at most, in perchlorates, where our DFT code's match a calculation with all the electrons."}, "notes": ["Sites are numbered by element in the order of the structure's list, and are given only where an element's atoms differ by 0.05 e or more.", "A Bader charge is not an oxidation state: in a salt it's usually smaller, and in an alloy it also counts how the atoms share the space.", "Our own script averages the atoms' charges, and gives any maximum of the density on a bond between two like atoms of a non-metal or metalloid to those atoms.", "Electrons between the atoms, as in an electride, count as an atom's unless the density has a maximum there.", "The values leave out spin–orbit coupling.", "The remaining notes are on the crystal's structure and ground state.", "r²SCAN puts grey tin, the reference for Sn, about 0.1 eV per atom too far below white tin, the metal (against the real difference in Mehl et al., arXiv:2010.07168). So a metal's formation energy can be about 0.1 eV too high for each Sn atom, as our fit to measured intermetallics also finds, with a wide scatter. That changes its energy above the hull only where elemental Sn is a competing phase."], "structure": {"cell": {"a": 16.963, "b": 5.103, "c": 10.509, "beta": 124.39}, "sites": [["Sr", "2a", 0, 0, 0], ["Sr", "4i", 0.2996, 0, 0.3184], ["Au", "2c", 0, 0, 0.5], ["Au", "4i", 0.3412, 0, 0.6834], ["Sn", "4i", 0.1411, 0, 0.4262], ["Sn", "4i", 0.1478, 0, 0.8747], ["Sn", "4i", 0.3437, 0, 0.9482], ["Sn", "4i", 0.4894, 0, 0.303]], "relaxed_in": "r²SCAN", "starting_structure": "a calculated one from the Alexandria database"}, "values": {"mean_charges_e": {"Sr": 1.38, "Au": -1.0, "Sn": -0.14}, "charges_of_unlike_sites_e": {"Au1": -0.8, "Au2": -1.1, "Sn1": 0.04, "Sn2": -0.29, "Sn3": -0.36, "Sn4": 0.04}, "mean_basin_volumes_Å3": {"Sr": 20.2, "Au": 28.6, "Sn": 28.6}}, "ground_state": {"method": "r²SCAN", "program": "our DFT code", "energy_above_hull_meV_per_atom": 101, "magnetic_order": "none"}, "run_times": {"this_property": ["Our DFT code, r²SCAN single point with Bader charges (14 atoms, 240 k-points): 19 s on 16 vCPUs (AMD EPYC)."]}}